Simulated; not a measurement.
{"formula": "ZnGa2Te2S2", "space_group": "C2", "property": "spin–orbit splittings at the band edges", "method": {"name": "r²SCAN with spin–orbit coupling", "program": "dft", "known_error": "In our tests on 11 semiconductors with no atom heavier than tellurium, r²SCAN's split-off energies were typically 5% under the measured ones (in Carrier and Wei, arXiv:cond-mat/0403409), while its gaps are usually too narrow, and its spin splittings have had only one test against measurement (Sakano et al., arXiv:1205.3005)."}, "notes": ["The bands, and so the gap, were made self-consistent with spin–orbit coupling, with no atom moved.", "Coordinates of k are in the reciprocal axes of the conventional cell.", "The remaining notes are on the crystal's structure and ground state.", "The gap in r²SCAN+rVV10 is typically 20 to 30% too narrow, by our tests."], "caution": "Some of these results are doubtful; see the notes after them.", "values": {"r²SCAN_gap_without_the_coupling_eV": 1.31, "r²SCAN_gap_with_the_coupling_eV": 1.23, "valence_top_at": "near k = (0, 0, 0.02)", "conduction_bottom_at": "zone-boundary point k = (1, 0, −0.5)", "valence_spin_splitting_meV": 12, "valence_spin_splitting_coefficient_α_eV_Å": 0.2, "conduction_spin_splitting_meV": 0, "conduction_spin_splitting_coefficient_α_eV_Å": 0.22}, "structure": {"cell": {"a": 7.888, "b": 10.886, "c": 5.679, "beta": 133.11}, "sites": [["Zn", "2a", 0, 0, 0], ["Ga", "2a", 0, 0.4956, 0], ["Ga", "2b", 0, 0.723, 0.5], ["Te", "4c", 0.2265, 0.3522, 0.5007], ["S", "4c", 0.2343, 0.6162, 0.9812]], "relaxed_in": "r²SCAN+rVV10", "starting_structure": "a calculated one from the Open Quantum Materials Database"}, "ground_state": {"method": "r²SCAN+rVV10", "program": "dft", "energy_above_hull_meV_per_atom": 50, "magnetic_order": "none"}, "notes_on_the_results": {"notes": ["Without the coupling, the valence edge at Γ has three levels within 615 meV. With it, the second pair of levels there lies 499 meV lower than the first, and the third 926 meV lower. The closest fit to one threefold level has a split-off energy of 534 meV. That doesn't count as a value, since levels so far apart may be unrelated, and fit by chance.", "Without the coupling, the conduction edge isn't a threefold level that lies clear of the other bands, so it gets no split-off energy.", "Spins at the valence edge: the band's two branches lie 12 meV apart. The edge lies 0.032 Å⁻¹ from Γ, where time reversal makes them meet, and 2.2 meV higher than the band there. Near Γ they part by 2αk, with a linear coefficient α of 0.20 eV Å roughly along [1 0 2], 0.11 roughly along [1 0 0], and 0.05 at right angles to both. The spins point towards the point or away from it, in a radial pattern, one way where k lies along [0 0 1] and the other way where it lies across that. Their component along any one axis makes up at most 69% of their squared length, with each direction of k weighted by its splitting squared. Rashba's pattern makes up 6% of the spins' squared length, with the same weights.", "Spins at the conduction edge: the band's two branches lie within 1 meV of each other. Near the zone-boundary point k = (1, 0, −0.5) they part by 2αk, with a linear coefficient α of 0.22 eV Å roughly along [1 0 3] and next to nothing across it. The spins keep mostly to one axis, roughly along [3 0 1]. Their component along it makes up 97% of their squared length, with each direction of k weighted by its splitting squared. Rashba's pattern makes up 41% of the spins' squared length, with the same weights."]}, "run_times": {"this_property": ["r²SCAN single point, 2 runs (7 atoms): 10 s (60 k-points) and 20 s (224 k-points) on 4 vCPUs (AMD EPYC).", "r²SCAN single point with band energies, 2 runs (7 atoms, 60 k-points): 9 s (bands at 10 k-points) and 21 s (bands at 105 k-points) on 4 vCPUs (AMD EPYC).", "r²SCAN+SOC single point with band energies (7 atoms, 60 k-points, with a search for the band edges over many further k-points): 24 s on 16 vCPUs (AMD EPYC).", "Together these used 10 vCPU-minutes."]}}